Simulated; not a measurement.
{"formula": "Ca2SeS", "space_group": "R-3m", "property": "surface energy and band edges", "of": {"face": "(2 1 -3 4)", "termination": "Ca2SeS, with Ca2SeS at 1.30 Å beneath it as cut"}, "method": {"name": "r²SCAN on a slab, with HSE06 for the band edges that are marked so", "program": "dft", "known_error": "In our tests on ten faces, ionisation energies were on average 0.4 eV off in HSE06 and 0.8 in r²SCAN, and up to 1.1 and 1.7 too low (MgO), and seven faces' affinities 0.3 and 0.4 eV off on average, and up to 0.9 and 1.2; the surface energy is untested."}, "notes": ["The cut breaks 7.9 Ca–S (2.87 Å) and 7.9 Ca–Se (2.94 Å) bonds per nm², for the two new faces together.", "The slab is bare and stoichiometric. A learned potential (PET-OMat) chose its cut and starting positions, from which r²SCAN relaxed it, with its middle held. A reconstruction may have been missed.", "The remaining notes are on the crystal's structure and ground state.", "The gap in r²SCAN is typically 20 to 30% too narrow, by our tests."], "structure": {"cell": {"a": 4.11, "c": 20.158}, "sites": [["Ca", "6c", 0, 0, 0.2471], ["Se", "3a", 0, 0, 0], ["S", "3b", 0, 0, 0.5]], "relaxed_in": "r²SCAN", "starting_structure": "a calculated one from the Alexandria database", "slab": {"atoms": 48, "thickness_A": 15.6, "surface_cell": {"a": 7.13, "b": 10.88, "gamma": 77.4}}}, "values": {"surface_energy_J_per_m2": 0.75, "ionisation_energy_eV": 4.94, "electron_affinity_eV": 2.39, "ionisation_energy_hse06_eV": 5.24, "electron_affinity_hse06_eV": 2.16, "gap_at_face_eV": 2.55, "tensile_surface_stress_averaged_over_directions_N_per_m": 0.5, "outer_atoms_move_out_from_slab_middle_A": {"Ca": -0.16, "Se": 0.12, "S": -0.06}}, "ground_state": {"method": "r²SCAN", "program": "dft", "energy_above_hull_meV_per_atom": 7, "magnetic_order": "none"}, "run_times": {"this_property": ["The learned potential PET-OMat, first guess at the structure, which DFT may not use (4 atoms): 11 s on 4 vCPUs (AMD EPYC).", "The learned potential PET-OMat, screening and relaxations of candidate slabs, 3 runs (at most 128 atoms): from 30 s (1 face) to 78 s (13 faces) on 16 vCPUs, summing to 2.4 min.", "r²SCAN relaxation in a fixed cell, 8 runs (cell with vacuum): from 12 s (20 atoms, 8 k-points, 4 steps) to 85 s (80 atoms, 4 k-points, 4 steps) on 16 vCPUs (AMD EPYC), summing to 5.5 min.", "r²SCAN single point, 7 runs: from 7 s (4 atoms, 114 k-points) to 37 s (32 atoms, 4 k-points, cell with vacuum) on 4 vCPUs (AMD EPYC), summing to 2.3 min.", "r²SCAN single point, 8 runs (cell with vacuum): from 14 s (32 atoms, 6 k-points) to 49 s (80 atoms, 6 k-points) on 16 vCPUs (AMD EPYC), summing to 4.5 min.", "r²SCAN single point with band energies, 4 runs (cell with vacuum): from 36 s (28 atoms, 15 k-points, bands at 26 k-points) to 3.4 min (80 atoms, 6 k-points, bands at 17 k-points) on 16 vCPUs (AMD EPYC), summing to 7.8 min.", "r²SCAN single point with band energies, 2 runs (4 atoms, bands at 1 k-point): 4 s (64 k-points) and 5 s (108 k-points) on 4 vCPUs (AMD EPYC).", "HSE06 single point, 5 runs: from 6 s (4 atoms, 108 k-points) to 3.1 min (56 atoms, 4 k-points, cell with vacuum) on 16 vCPUs (AMD EPYC), summing to 7.4 min.", "Together these used 7.6 vCPU-hours.", "These runs were for 4 cuts of its faces together."]}}